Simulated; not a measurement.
{"material": "Zr₂Ga on BAs(001)", "family": "metallic compounds on III–V and II–VI semiconductors", "design": {"semiconductor": "BAs", "face": "(001)", "contact": "Zr2Ga"}, "name": "Zr₂Ga on BAs(001)", "semiconductor": "BAs", "semiconductor_face": "(001)", "contact": "Zr2Ga", "contact_structure": "relaxed from COD 1524521", "contact_space_group": "I4/mcm", "spin": "none, so any magnetic order is left out", "terminating_element": null, "segregated_element": null, "method": "Periodic cells of alternating semiconductor and contact, each with two interfaces and its own orientation of the contact, which takes the strain. The learned potential PET-MAD chose each cell's endings and arrangement. Our DFT code then relaxed all but the semiconductor's middle in r²SCAN (PAW, 480 eV). A barrier joins r²SCAN's Fermi level to the bulk's HSE06 band edges through the electrostatic potential in that middle, with spin–orbit coupling in the valence edge. It and the interface energy are means of the cell's two interfaces. The interface energy is against the bulk semiconductor and the strained contact, whose strain energy is the learned potential's, at the chemical potentials given, which are in the middle of any range that is left free, and against the pure element for any added atoms. That with no reservoir has each cell at the potentials that favour it least, of those that the two crystals allow. A relaxation has settled once its forces are under 0.12 eV/Å and the next step promises under 0.03 eV, or once they are under 0.35 eV/Å and two steps have gained under 0.03 eV.", "check_against_measurements": {"summary": "This method failed its comparison with measurements on such contacts. Against 47 published barriers of cleanly laid contacts on III–V crystals, nearly all pure metals and two on an antimony-covered face, it was 0.30 eV off (root mean square), and 0.19 eV too low on average. The difference between two contacts on one crystal was 0.22 eV off, which is worse than the 0.17 eV of predicting none, though the difference between two semiconductors under one metal did beat that. These compounds, the ordered alloys and interface energies are unchecked. So these values are this method's, and aren't known to be a real contact's.", "properties": {}}, "notes": ["arsenic's chemical potential is against its layers as r²SCAN relaxed them, which lie much further apart than in grey arsenic", "every interface is clean and at 0 K; the search lets the outer 3 to 4 Å of each crystal mix, which for a reactive metal can take up most or all of the contact, as that may be only 11 Å thick", "the search is short and can miss the lowest arrangement, and the barriers have no image lowering or band bending", "the k-mesh is shifted to leave out the zone's centre, so states at a band's very edge aren't sampled; a negative barrier means that the Fermi level lies in the band, and its size is rough", "VASP supplied the band edges' small steps from the k-mesh to the true extrema, and the spin–orbit shift"], "caution": "Some of these results are doubtful; see the notes after them.", "electron_barrier_eV": 1.3, "hole_barrier_eV": 0.46, "hse06_band_gap_eV": 1.76, "interface_energy_J_per_m2": 0.25, "interface_energy_with_no_reservoir_J_per_m2": 0.74, "values_are": "means over the cells", "cells_without_a_result": 0, "barrier_standard_error_eV": 0.52, "barrier_standard_error_is": "from the difference between a cell's two interfaces", "chemical_potentials_against_the_elements_eV": {"B": -0.1, "As": -0.1, "Zr": -0.4, "Ga": -0.81}, "cells": [{"contact_face": "(001)", "contact_strains_percent": [0.9, 0.9], "area_angstrom2": 45.8, "formula": "As36B32Ga10Zr26", "electron_barrier_eV": 1.3, "hole_barrier_eV": 0.46, "interface_energy_J_per_m2": 0.25, "rough_electron_barriers_at_the_semiconductors_upper_and_lower_faces_from_the_field_in_its_middle_eV": [1.83, 0.78], "k_mesh": [4, 4, 1], "largest_force_eV_per_angstrom": 0.089, "relaxation_settled": true, "thickest_mixed_layer_angstrom": 1.8, "contact_atoms": 36, "contact_atoms_over_3.6_angstrom_from_the_semiconductors": 23, "structure_from_the_learned_potential": {"lattice_angstrom": [[6.769, 0.0, 0.0], [0.0, 6.769, 0.0], [1.775, -0.449, 37.46]], "species": ["Zr", "Zr", "Zr", "Zr", "Ga", "Ga", "Zr", "Zr", "Zr", "Zr", "As", "As", "As", "As", "Zr", "Zr", "B", "B", "B", "B", "As", "As", "As", "As", "B", "B", "B", "B", "As", "As", "As", "As", "B", "B", "B", "B", "As", "As", "As", "As", "B", "B", "B", "B", "As", "As", "As", "As", "B", "B", "B", "B", "As", "As", "As", "As", "B", "B", "B", "B", "As", "As", "As", "As", "B", "B", "B", "B", "As", "As", "As", "As", "B", "B", "B", "B", "As", "As", "As", "As", "Zr", "Zr", "Zr", "Zr", "Ga", "Ga", "Zr", "Zr", "Zr", "Zr", "Ga", "Ga", "Zr", "Zr", "Zr", "Zr", "Ga", "Ga", "Zr", "Zr", "Zr", "Zr", "Ga", "Ga"], "cartesian_positions_angstrom": [[3.063, 0.118, -14.491], [4.388, 3.511, -14.488], [6.467, 5.541, -14.469], [1.029, 2.173, -14.454], [5.422, 1.135, -13.286], [2.046, 4.591, -13.099], [6.648, 3.393, -11.854], [4.324, 5.532, -11.853], [3.179, 2.406, -11.798], [0.864, 6.753, -11.675], [5.242, 1.017, -10.799], [1.397, 2.012, -9.847], [0.179, 5.309, -9.28], [3.468, 4.707, -9.257], [5.647, 2.95, -9.121], [3.433, 0.573, -8.921], [5.158, 5.146, -8.007], [1.757, 5.046, -7.951], [1.551, 1.769, -7.816], [4.984, 1.659, -7.491], [1.663, -0.0, -6.679], [1.694, 3.414, -6.649], [5.051, 6.696, -6.54], [5.12, 3.425, -6.486], [3.358, 3.411, -5.398], [3.337, 6.744, -5.376], [0.054, 3.426, -5.357], [0.012, 6.741, -5.39], [3.355, 5.072, -4.174], [3.383, 1.695, -4.203], [0.018, 5.081, -4.163], [0.014, 1.698, -4.201], [5.077, 1.692, -2.992], [5.077, 5.077, -2.992], [1.692, 1.692, -2.992], [1.692, 5.077, -2.992], [5.077, 3.384, -1.795], [5.077, 6.769, -1.795], [1.692, 3.384, -1.795], [1.692, 6.769, -1.795], [0.0, 6.769, -0.598], [0.0, 3.384, -0.598], [3.384, 6.769, -0.598], [3.384, 3.384, -0.598], [0.0, 1.692, 0.598], [0.0, 5.077, 0.598], [3.384, 1.692, 0.598], [3.384, 5.077, 0.598], [1.692, 5.077, 1.795], [1.692, 1.692, 1.795], [5.077, 5.077, 1.795], [5.077, 1.692, 1.795], [1.692, 6.769, 2.992], [1.692, 3.384, 2.992], [5.077, 6.769, 2.992], [5.077, 3.384, 2.992], [3.386, 3.38, 4.187], [3.383, 6.77, 4.195], [-0.004, 3.366, 4.176], [0.002, 6.785, 4.193], [3.387, 5.067, 5.382], [3.383, 1.698, 5.405], [-0.001, 5.062, 5.311], [-0.002, 1.709, 5.452], [1.629, 5.038, 6.506], [5.141, 5.081, 6.519], [1.732, 1.705, 6.659], [5.032, 1.717, 6.661], [1.671, 6.678, 7.72], [5.062, 6.722, 7.776], [5.064, 3.473, 7.822], [1.729, 3.45, 7.855], [3.354, 6.032, 8.748], [3.418, 4.24, 8.871], [6.76, 6.74, 8.986], [6.748, 3.394, 9.022], [0.18, 1.647, 10.188], [0.122, 5.077, 10.248], [3.118, 0.134, 10.537], [3.67, 3.888, 10.935], [5.049, 6.247, 12.171], [6.027, 3.051, 12.18], [2.528, 1.864, 12.25], [1.685, 5.263, 12.356], [0.385, 0.716, 13.616], [3.849, 4.08, 13.722], [4.847, 1.723, 14.941], [6.166, 5.124, 14.951], [1.46, 3.057, 14.96], [2.799, 6.446, 14.989], [0.428, 0.704, 16.278], [3.827, 4.079, 16.322], [1.476, 5.128, 17.634], [2.779, 1.738, 17.637], [4.855, 6.43, 17.64], [6.169, 3.047, 17.644], [3.817, 4.084, 18.972], [0.435, 0.699, 18.956], [4.862, 1.743, 20.304], [6.161, 5.123, 20.293], [1.474, 3.04, 20.298], [2.782, 6.43, 20.307], [0.441, 0.694, 21.59], [3.813, 4.083, 21.659]]}, "structure_relaxed_in_r2scan": {"lattice_angstrom": [[6.769, 0.0, 0.0], [0.0, 6.769, 0.0], [1.736, -0.418, 37.513]], "species": ["Zr", "Zr", "Zr", "Zr", "Ga", "Ga", "Zr", "Zr", "Zr", "Zr", "As", "As", "As", "As", "Zr", "Zr", "B", "B", "B", "B", "As", "As", "As", "As", "B", "B", "B", "B", "As", "As", "As", "As", "B", "B", "B", "B", "As", "As", "As", "As", "B", "B", "B", "B", "As", "As", "As", "As", "B", "B", "B", "B", "As", "As", "As", "As", "B", "B", "B", "B", "As", "As", "As", "As", "B", "B", "B", "B", "As", "As", "As", "As", "B", "B", "B", "B", "As", "As", "As", "As", "Zr", "Zr", "Zr", "Zr", "Ga", "Ga", "Zr", "Zr", "Zr", "Zr", "Ga", "Ga", "Zr", "Zr", "Zr", "Zr", "Ga", "Ga", "Zr", "Zr", "Zr", "Zr", "Ga", "Ga"], "cartesian_positions_angstrom": [[3.136, 0.099, -14.49], [4.445, 3.502, -14.51], [6.516, 5.566, -14.461], [1.078, 2.176, -14.507], [5.487, 1.159, -13.295], [2.105, 4.568, -13.189], [6.693, 3.429, -11.888], [4.371, 5.543, -11.889], [3.219, 2.389, -11.797], [0.961, 6.749, -11.75], [5.317, 1.034, -10.832], [1.397, 1.999, -9.857], [0.166, 5.304, -9.314], [3.44, 4.736, -9.292], [5.607, 2.974, -9.152], [3.494, 0.62, -8.987], [5.154, 5.155, -8.001], [1.751, 5.033, -7.966], [1.606, 1.743, -7.828], [4.948, 1.692, -7.484], [1.665, -0.01, -6.698], [1.692, 3.404, -6.665], [5.047, 6.715, -6.556], [5.104, 3.426, -6.49], [3.348, 3.417, -5.392], [3.335, 6.741, -5.388], [0.051, 3.416, -5.371], [0.009, 6.73, -5.408], [3.356, 5.08, -4.175], [3.377, 1.693, -4.211], [0.016, 5.079, -4.173], [0.014, 1.688, -4.213], [5.077, 1.692, -2.992], [5.077, 5.077, -2.992], [1.692, 1.692, -2.992], [1.692, 5.077, -2.992], [5.077, 3.384, -1.795], [5.077, 6.769, -1.795], [1.692, 3.384, -1.795], [1.692, 6.769, -1.795], [0.0, 6.769, -0.598], [0.0, 3.384, -0.598], [3.384, 6.769, -0.598], [3.384, 3.384, -0.598], [0.0, 1.692, 0.598], [0.0, 5.077, 0.598], [3.384, 1.692, 0.598], [3.384, 5.077, 0.598], [1.692, 5.077, 1.795], [1.692, 1.692, 1.795], [5.077, 5.077, 1.795], [5.077, 1.692, 1.795], [1.692, 6.769, 2.992], [1.692, 3.384, 2.992], [5.077, 6.769, 2.992], [5.077, 3.384, 2.992], [3.388, 3.379, 4.192], [3.382, 6.766, 4.2], [-0.005, 3.364, 4.175], [0.003, 6.786, 4.19], [3.395, 5.063, 5.389], [3.384, 1.695, 5.414], [0.001, 5.062, 5.315], [-0.005, 1.705, 5.444], [1.636, 5.034, 6.513], [5.148, 5.078, 6.532], [1.718, 1.703, 6.656], [5.041, 1.709, 6.656], [1.675, 6.68, 7.716], [5.066, 6.721, 7.793], [5.079, 3.455, 7.822], [1.729, 3.442, 7.865], [3.353, 6.013, 8.753], [3.436, 4.239, 8.856], [6.774, 6.731, 8.984], [6.749, 3.37, 9.051], [0.208, 1.607, 10.227], [0.112, 5.062, 10.245], [3.004, 0.031, 10.584], [3.693, 3.893, 10.927], [5.075, 6.333, 12.192], [6.026, 3.074, 12.192], [2.588, 1.881, 12.28], [1.655, 5.235, 12.396], [0.419, 0.727, 13.67], [3.854, 4.143, 13.706], [4.863, 1.764, 14.893], [6.189, 5.142, 14.936], [1.47, 3.075, 14.933], [2.8, 6.485, 14.966], [0.431, 0.729, 16.265], [3.837, 4.103, 16.302], [1.486, 5.154, 17.666], [2.773, 1.777, 17.655], [4.871, 6.457, 17.65], [6.156, 3.052, 17.663], [3.831, 4.117, 18.963], [0.441, 0.723, 18.981], [4.875, 1.779, 20.307], [6.166, 5.164, 20.29], [1.488, 3.073, 20.292], [2.775, 6.439, 20.306], [0.448, 0.734, 21.624], [3.818, 4.113, 21.691]]}}], "notes_on_the_results": {"notes": ["in cell 1 the two interfaces together are rich in the semiconductor's anions, as the search could choose among a face's endings and add atoms; a real contact with fewer to draw on could have another barrier", "at hole barriers under 0.23 eV the Fermi level is inside r²SCAN's own valence band, whose holes may hold the barrier up", "in its cell the two crystals have mixed, so the interface isn't abrupt: the barrier there is that of the mixed layer found, and not of the contact's own crystal and face, and the interface energy includes the heat of that reaction, as far as this thin cell and short search let it go", "the search could add or remove atoms at the chemical potentials given, as if from a reservoir, and the interface energy includes what that gained; had the two crystals been their only source, with pure elements left over, the same cells would give 0.74 J/m², or less if those elements reacted in turn"]}, "run_times": ["structure search with the learned potential PET-MAD (104 atoms): 771 s on 16 vCPUs (AMD EPYC).", "r²SCAN relaxation in our DFT code (104 atoms): 93 s on 16 vCPUs (AMD EPYC).", "r²SCAN single point in our DFT code (104 atoms): 447 s on 16 vCPUs (AMD EPYC)."]}